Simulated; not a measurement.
{"series": "Loss of GeH3 from Si(GeH3)Z3 as a radical, in the gas", "what_changes": "the ligand Z, which stays", "about": "These values are gathered from the members' own records, and the series may have further members that aren't given here. A pair of members is compared in the methods that have both. The methods disagree on it if two put it in opposite orders, each by more than any stated margin, and it's otherwise too close to tell if one is within that margin. Signs are counted likewise. A percentage is null where the mean size is within the margin. Agreement between methods doesn't show that they're right.", "quantities": [{"quantity": "the reaction's enthalpy at 298 K, in kJ/mol", "methods_and_checks": ["Single points, in Gaussian bases, on PBE0-D3(BJ) structures, with shared vibrational and spin–orbit terms. CCSD(T) is in a triple-zeta basis, with MP2's correction to quadruple zeta. A member may never have been made. The check that follows covers only the members that are marked as within it. On 36 measured main-group bond enthalpies (nearly all to H, halogens or alkyls, and none of them to Ga or In), ωB97M-V is off by a mean of 10 kJ/mol (3.1%), and passes the marks that were set beforehand."], "members": [{"member": "SiH3(GeH3) (Z = H)", "note": "It's within the check.", "ωB97M-V": 303.9, "PBE0-D3(BJ)": 298.4, "r²SCAN-D4": 287.0, "ωB97M(2)": 308.2, "CCSD(T)": 305.6}, {"member": "SiMe3(GeH3) (Z = Me)", "note": "It's within the check.", "ωB97M-V": 316.5, "PBE0-D3(BJ)": 306.7, "r²SCAN-D4": 295.9, "ωB97M(2)": 319.7, "CCSD(T)": 318.0}, {"member": "Si(GeH3)F3 (Z = F)", "note": "It's within the check.", "ωB97M-V": 331.9, "PBE0-D3(BJ)": 321.5, "r²SCAN-D4": 310.3, "ωB97M(2)": 332.6, "CCSD(T)": 333.1}, {"member": "Si(GeH3)Cl3 (Z = Cl)", "note": "It's within the check.", "ωB97M-V": 307.6, "PBE0-D3(BJ)": 299.2, "r²SCAN-D4": 285.8, "ωB97M(2)": 313.4, "CCSD(T)": 311.3}, {"member": "Si(GeH3)(NMe2)3 (Z = NMe2, dimethylamido)", "note": "It's within the check.", "ωB97M-V": 315.0, "PBE0-D3(BJ)": 303.5, "r²SCAN-D4": 287.8, "ωB97M(2)": 316.5, "CCSD(T)": 315.9}, {"member": "Si(GeH3)(OMe)3 (Z = OMe, methoxo)", "note": "It's within the check.", "ωB97M-V": 323.3, "PBE0-D3(BJ)": 311.8, "r²SCAN-D4": 298.8, "ωB97M(2)": 325.3, "CCSD(T)": 325.7}], "agreement": {"margin": 4.0, "all methods": {"on_each_member's_sign": {"agree": 6, "disagree": 0}, "on_each_pair's_order": {"agree": 10, "disagree": 0, "too_close_to_tell": 5}}, "PBE0-D3(BJ) against ωB97M-V": {"on_each_member's_sign": {"agree": 6, "disagree": 0}, "on_each_pair's_order": {"agree": 13, "disagree": 0, "too_close_to_tell": 2}, "mean_difference": -9.52, "mean_absolute_difference_as_percent_of_the_mean_size": 3.0, "mean_absolute_difference_in_changes_between_members_as_percent_of_their_mean_size": 21.2}, "r²SCAN-D4 against ωB97M-V": {"on_each_member's_sign": {"agree": 6, "disagree": 0}, "on_each_pair's_order": {"agree": 10, "disagree": 0, "too_close_to_tell": 5}, "mean_difference": -22.1, "mean_absolute_difference_as_percent_of_the_mean_size": 7.0, "mean_absolute_difference_in_changes_between_members_as_percent_of_their_mean_size": 33.6}, "ωB97M(2) against ωB97M-V": {"on_each_member's_sign": {"agree": 6, "disagree": 0}, "on_each_pair's_order": {"agree": 12, "disagree": 0, "too_close_to_tell": 3}, "mean_difference": 2.92, "mean_absolute_difference_as_percent_of_the_mean_size": 0.9, "mean_absolute_difference_in_changes_between_members_as_percent_of_their_mean_size": 18.6}, "CCSD(T) against ωB97M-V": {"on_each_member's_sign": {"agree": 6, "disagree": 0}, "on_each_pair's_order": {"agree": 13, "disagree": 0, "too_close_to_tell": 2}, "mean_difference": 1.9, "mean_absolute_difference_as_percent_of_the_mean_size": 0.6, "mean_absolute_difference_in_changes_between_members_as_percent_of_their_mean_size": 9.4}}}, {"quantity": "the length of the bond that breaks, in Å", "methods_and_checks": ["Relaxed in PBE0-D3(BJ), in the DFT code. On 33 measured gas-phase bond lengths, PBE0-D3(BJ) is off by a mean of 0.009 Å (0.5%), and passes the marks that were set beforehand."], "members": [{"member": "SiH3(GeH3) (Z = H)", "PBE0-D3(BJ)": 2.37}, {"member": "SiMe3(GeH3) (Z = Me)", "PBE0-D3(BJ)": 2.378}, {"member": "Si(GeH3)F3 (Z = F)", "PBE0-D3(BJ)": 2.355}, {"member": "Si(GeH3)Cl3 (Z = Cl)", "PBE0-D3(BJ)": 2.362}, {"member": "Si(GeH3)(NMe2)3 (Z = NMe2, dimethylamido)", "PBE0-D3(BJ)": 2.39}, {"member": "Si(GeH3)(OMe)3 (Z = OMe, methoxo)", "PBE0-D3(BJ)": 2.366}]}]}